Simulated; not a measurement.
{"material": "amorphous SiO₂/largely crystalline HfO₂ with an oxide layer of 75% Sr and 25% Ta", "family": "dipole layers between amorphous silica and largely crystalline hafnia", "design": {"dopant": "Sr", "codopant": "Ta", "share": 25}, "added_cations_1e14_per_cm2": {"Sr": 5.44, "Ta": 1.81}, "method": "Learned potentials made this structure. NEP89 quenched the two films, and PET-MAD relaxed them, and then, with every mass set to 25 u, melted the middle of the stack at 5000 K, held it at 3200 K for 4.5 ps, cooled it to 1400 K in 9 ps and then to 100 K, and relaxed it. r²SCAN at 500 eV (PAW, Γ point, dipole correction) then relaxed it for up to 12 steps, towards 0.12 eV/Å. Atoms tagged 0 stayed where the potentials put them, and those tagged 2 moved as one body. The undoped stacks' and crystalline oxides' values were calculated beforehand in the DFT code, with the same PAW files. A threshold shift is the vacuum step of a blank, which is the same stack with a layer of HfO₂, less this stack's.", "check_against_measurements": "This method missed its check: for six elements, differences between mean shifts were 0.32 V off, where 0.25 was allowed and predicting no change gives 0.44. That supports a large change's direction, and not its size. The other quantities are unchecked. Measured with Sr alone, in other stacks: the most negative of five caps of unknown dose (Kirsch et al., Applied Physics Letters, 2008), whose shifts were 0.25 to 0.6 V in size (Sivasubramani et al., VLSI Symposium 2007).", "limits": "There is no silicon channel, gate metal or fixed charge, and the layer was put at the interface by hand. The potentials have no explicit long-range electrostatics. PET-MAD's energies favour large dipoles more than r²SCAN's do, so it probably exaggerates differences between layers. The slab's free faces can set its gap. The melt's height is fixed by an assumed volume for each oxide, which the added thickness mostly repeats.", "note": "This is one small glass. Its step scatters from glass to glass by 0.6 to 1.2 V, depending on the layer, so only the mean of many is a prediction. A state's shares are as the DFT code divides it among the atoms, and another division would give other shares.", "zero_of_the_shifts": "The blank only adds HfO₂ to HfO₂, which should shift nothing, yet its vacuum step lies 0.26 ± 0.05 V from that of the stack with no layer, for an unknown cause. So the zero of these shifts is unsure by about that much, and those from the blank were mostly more negative than the measured ones.", "threshold_shift_of_all_cells_V": {"mean": -0.908, "standard_error": 0.078, "cells": 128, "mean_from_the_stack_with_no_layer": -0.643}, "r2SCAN": {"vacuum_step_hafnia_less_silica_eV": -1.42, "slab_gap_eV": 3.977, "highest_filled_state_shares": {"O": 0.95, "Si": 0.03, "Hf": 0.0, "Sr": 0.02, "Ta": 0.0}, "lowest_empty_state_shares": {"O": 0.39, "Si": 0.0, "Hf": 0.61, "Sr": 0.0, "Ta": 0.0}, "threshold_shift_V": 0.672, "largest_force_left_eV_per_angstrom": 0.227, "dopants": {"Sr": {"effective_coordination_number": 5.06, "oxygen_bond_angstrom": 2.507, "share_of_its_oxygens_on_Si": 0.5, "share_of_its_oxygens_on_Hf": 0.5}, "Ta": {"effective_coordination_number": 4.69, "oxygen_bond_angstrom": 1.92, "share_of_its_oxygens_on_Si": 0.11, "share_of_its_oxygens_on_Hf": 0.56}}, "Si_O_Si_bridges": 41, "oxygens_on_one_Si": 14, "O_O_bonds": 0}, "structure_from_the_learned_potentials": {"cell_angstrom": [10.5, 10.5, 29.0], "elements": "O Si Si O Si Si O O O O O O O O Si Si O Si O O Si O Si O O O O O O O O O Si Si Si Si O Si O O O O O O O O O Si Si Si O O Si O Si Si Si O O Si O Si O O O O O O O O Si O O O O Hf O Hf Hf O O Hf O O Hf O O O O O O O O O Hf O O O O Hf Hf O Hf Hf Hf O O Hf O Hf O O Hf Hf Hf O Hf O Hf Hf O Hf O O O O O O O O O O O O Hf O O Hf O O Hf Hf O O Sr Sr Sr O Ta Ta O O O O Sr O O Sr O O Sr O O", "tags": "0011110101001001111010101000011110000011100111111000010001011110000010012121122121112112222211121212122112222122222112121111111221211112222112121111111111111111111", "positions_angstrom": [[3.792, 8.636, 7.547], [7.759, 6.128, 5.814], [9.761, 1.124, 9.328], [7.898, 7.97, 13.466], [10.425, 8.756, 8.773], [0.769, 10.327, 14.017], [2.529, 9.743, 5.618], [4.106, 5.037, 9.735], [0.84, 8.974, 7.421], [9.429, 10.067, 8.877], [9.82, 1.981, 7.95], [0.315, 0.647, 5.93], [0.478, 0.817, 10.429], [5.934, 2.507, 5.524], [5.158, 8.145, 8.288], [8.749, 9.34, 13.298], [7.741, 3.847, 11.827], [3.157, 1.318, 8.939], [5.062, 1.469, 14.278], [5.305, 6.587, 7.906], [2.747, 10.338, 16.51], [7.894, 6.068, 7.425], [2.998, 4.016, 10.562], [7.062, 10.428, 5.478], [6.532, 3.028, 9.593], [6.581, 5.103, 5.366], [7.075, 1.338, 7.676], [5.059, 8.904, 5.241], [7.426, 7.683, 5.405], [4.056, 6.394, 13.218], [9.622, 7.356, 8.87], [6.09, 0.448, 10.106], [7.977, 3.471, 10.298], [0.003, 4.905, 5.953], [1.467, 10.311, 6.703], [2.9, 5.617, 5.747], [6.392, 8.9, 7.546], [5.436, 4.038, 5.831], [3.908, 3.464, 11.775], [1.752, 4.876, 10.99], [1.46, 9.775, 12.536], [0.161, 3.307, 5.8], [8.515, 2.015, 5.627], [5.041, 8.535, 9.852], [10.159, 6.176, 14.011], [8.807, 2.058, 10.238], [2.693, 2.75, 9.523], [0.444, 9.886, 11.246], [6.093, 1.585, 8.934], [7.073, 1.446, 6.057], [10.377, 5.223, 7.552], [4.625, 1.343, 8.255], [3.629, 8.592, 5.911], [8.652, 4.786, 9.53], [6.535, 8.962, 5.907], [9.963, 1.967, 6.33], [4.356, 5.309, 8.171], [9.565, 3.72, 18.177], [9.2, 5.596, 5.232], [5.5, 2.4, 15.486], [3.414, 0.249, 10.171], [4.851, 9.993, 10.638], [0.855, 8.752, 10.139], [1.372, 5.433, 5.279], [4.016, 4.548, 5.16], [2.956, 5.472, 7.373], [5.168, 4.098, 7.447], [2.117, 0.875, 7.776], [2.228, 9.414, 17.851], [3.246, 7.139, 5.339], [9.157, 5.873, 8.405], [9.465, 9.517, 11.807], [4.271, 7.506, 23.84], [1.121, 1.339, 19.258], [0.773, 10.32, 23.795], [5.992, 10.462, 19.647], [4.389, 6.913, 16.235], [0.773, 3.7, 22.305], [4.273, 8.952, 22.318], [0.721, 3.473, 15.827], [6.025, 5.115, 21.823], [2.351, 5.154, 19.683], [7.137, 2.654, 15.613], [2.831, 6.906, 18.736], [4.272, 3.699, 22.307], [0.806, 3.91, 20.248], [4.216, 1.309, 19.514], [6.025, 10.365, 21.833], [0.772, 5.065, 23.78], [7.77, 10.319, 23.794], [7.775, 5.066, 23.78], [2.523, 5.114, 21.824], [7.788, 3.9, 20.252], [0.571, 6.538, 16.935], [2.475, 0.028, 19.757], [7.77, 2.262, 23.836], [7.543, 9.173, 20.14], [7.77, 7.506, 23.839], [7.282, 1.324, 18.915], [6.022, 6.361, 23.41], [7.988, 6.382, 14.809], [4.271, 2.26, 23.838], [0.773, 8.953, 22.32], [0.731, 2.483, 17.552], [7.886, 2.634, 17.519], [2.523, 2.585, 22.023], [9.523, 7.839, 22.028], [7.772, 8.952, 22.319], [9.521, 10.365, 21.838], [6.219, 5.131, 19.663], [6.022, 7.838, 22.027], [2.522, 10.366, 21.836], [9.522, 6.36, 23.41], [9.521, 1.118, 23.419], [2.522, 6.361, 23.41], [0.535, 6.342, 19.727], [9.541, 4.928, 19.757], [0.772, 2.262, 23.835], [7.609, 7.929, 18.288], [6.022, 1.114, 23.417], [1.0, 9.141, 20.157], [0.826, 7.845, 18.468], [9.521, 1.456, 17.184], [4.217, 9.226, 19.981], [2.445, 3.839, 18.133], [6.082, 3.843, 18.152], [6.062, 9.288, 18.024], [9.522, 2.586, 22.024], [4.276, 10.318, 23.792], [2.263, 5.504, 14.874], [4.274, 5.065, 23.78], [4.567, 3.784, 15.551], [5.675, 6.846, 18.768], [10.062, 9.294, 14.315], [4.312, 8.088, 17.901], [9.523, 5.114, 21.823], [6.021, 2.586, 22.024], [7.771, 3.701, 22.306], [2.523, 7.84, 22.028], [4.269, 4.242, 20.029], [4.231, 2.811, 18.198], [2.522, 1.116, 23.418], [4.15, 9.594, 16.351], [0.772, 7.506, 23.839], [8.712, 2.345, 13.672], [3.223, 1.416, 12.757], [5.756, 9.572, 14.355], [1.922, 10.08, 15.136], [4.218, 5.634, 14.908], [0.367, 5.312, 15.55], [8.941, 4.9, 15.787], [2.552, 1.371, 17.008], [7.841, 0.099, 13.636], [6.238, 5.579, 14.348], [9.464, 0.206, 19.453], [8.06, 6.227, 19.273], [5.25, 1.688, 16.934], [1.663, 6.596, 12.541], [7.548, 7.473, 16.351], [4.73, 9.873, 12.199], [5.679, 5.152, 11.857], [9.512, 8.601, 18.197], [0.461, 1.341, 13.718]]}, "structure_after_r2SCAN": {"cell_angstrom": [10.5, 10.5, 29.0], "elements": "O Si Si O Si Si O O O O O O O O Si Si O Si O O Si O Si O O O O O O O O O Si Si Si Si O Si O O O O O O O O O Si Si Si O O Si O Si Si Si O O Si O Si O O O O O O O O Si O O O O Hf O Hf Hf O O Hf O O Hf O O O O O O O O O Hf O O O O Hf Hf O Hf Hf Hf O O Hf O Hf O O Hf Hf Hf O Hf O Hf Hf O Hf O O O O O O O O O O O O Hf O O Hf O O Hf Hf O O Sr Sr Sr O Ta Ta O O O O Sr O O Sr O O Sr O O", "tags": "0011110101001001111010101000011110000011100111111000010001011110000010012121122121112112222211121212122112222122222112121111111221211112222112121111111111111111111", "positions_angstrom": [[3.792, 8.636, 7.547], [7.759, 6.128, 5.814], [9.759, 1.129, 9.314], [7.771, 8.254, 13.284], [10.403, 8.756, 8.743], [0.748, 10.357, 13.875], [2.529, 9.743, 5.618], [4.093, 5.044, 9.726], [0.84, 8.974, 7.421], [9.42, 10.073, 8.857], [9.82, 1.981, 7.95], [0.315, 0.647, 5.93], [0.54, 0.834, 10.331], [5.934, 2.507, 5.524], [5.158, 8.145, 8.288], [8.688, 9.578, 13.136], [7.768, 3.885, 11.812], [3.158, 1.316, 8.934], [5.082, 1.771, 14.071], [5.305, 6.587, 7.906], [2.676, 10.58, 16.259], [7.894, 6.068, 7.425], [2.945, 4.046, 10.515], [7.062, 10.428, 5.478], [6.542, 3.021, 9.602], [6.581, 5.103, 5.366], [7.075, 1.338, 7.676], [5.059, 8.904, 5.241], [7.426, 7.683, 5.405], [3.991, 6.499, 12.982], [9.6, 7.365, 8.858], [6.089, 0.448, 10.103], [7.993, 3.472, 10.294], [0.003, 4.905, 5.953], [1.467, 10.311, 6.703], [2.9, 5.617, 5.747], [6.392, 8.9, 7.546], [5.436, 4.038, 5.831], [3.814, 3.541, 11.771], [1.669, 4.902, 10.838], [1.434, 9.741, 12.437], [0.161, 3.307, 5.8], [8.515, 2.015, 5.627], [5.038, 8.541, 9.851], [9.991, 6.337, 13.714], [8.828, 2.06, 10.243], [2.699, 2.749, 9.509], [0.446, 9.917, 11.152], [6.092, 1.582, 8.934], [7.073, 1.446, 6.057], [10.377, 5.223, 7.552], [4.625, 1.343, 8.255], [3.629, 8.592, 5.911], [8.657, 4.787, 9.521], [6.535, 8.962, 5.907], [9.963, 1.967, 6.33], [4.356, 5.309, 8.171], [9.404, 3.845, 17.95], [9.2, 5.596, 5.232], [5.514, 2.72, 15.252], [3.409, 0.242, 10.159], [4.851, 9.997, 10.64], [0.845, 8.736, 10.099], [1.372, 5.433, 5.279], [4.016, 4.548, 5.16], [2.956, 5.472, 7.373], [5.168, 4.098, 7.447], [2.117, 0.875, 7.776], [2.192, 9.726, 17.637], [3.246, 7.139, 5.339], [9.157, 5.873, 8.405], [9.433, 9.658, 11.662], [4.122, 7.8, 23.554], [1.006, 1.608, 18.848], [0.625, 10.615, 23.509], [5.842, 10.756, 19.4], [4.193, 7.2, 15.986], [0.624, 3.995, 22.019], [4.125, 9.246, 22.032], [0.324, 3.829, 15.484], [5.877, 5.41, 21.537], [2.198, 5.405, 19.362], [7.122, 3.109, 15.336], [2.729, 7.199, 18.557], [4.124, 3.994, 22.021], [0.66, 4.185, 19.977], [4.073, 1.595, 19.106], [5.876, 10.66, 21.547], [0.624, 5.36, 23.494], [7.622, 10.614, 23.508], [7.626, 5.361, 23.494], [2.375, 5.408, 21.538], [7.624, 4.173, 19.977], [0.799, 7.168, 16.42], [2.359, 0.339, 19.491], [7.622, 2.556, 23.55], [7.42, 9.441, 19.866], [7.622, 7.801, 23.552], [7.199, 1.582, 18.757], [5.873, 6.656, 23.124], [7.819, 6.756, 14.683], [4.122, 2.554, 23.552], [0.624, 9.248, 22.034], [0.556, 2.702, 17.132], [7.699, 2.83, 17.3], [2.375, 2.88, 21.736], [9.374, 8.134, 21.742], [7.624, 9.247, 22.032], [9.373, 10.66, 21.552], [6.087, 5.434, 19.392], [5.873, 8.133, 21.741], [2.374, 10.661, 21.549], [9.373, 6.655, 23.124], [9.372, 1.413, 23.133], [2.374, 6.656, 23.124], [0.355, 6.534, 19.205], [9.381, 5.15, 19.457], [0.624, 2.556, 23.548], [7.478, 8.227, 18.043], [5.874, 1.409, 23.13], [0.861, 9.445, 19.87], [0.728, 8.153, 18.142], [9.348, 1.676, 16.789], [4.076, 9.534, 19.766], [2.283, 4.117, 17.782], [5.982, 4.166, 17.877], [5.922, 9.586, 17.814], [9.373, 2.881, 21.738], [4.128, 10.612, 23.506], [2.175, 5.661, 14.626], [4.125, 5.36, 23.494], [4.458, 4.01, 15.472], [5.552, 7.139, 18.499], [9.966, 9.427, 14.18], [4.186, 8.364, 17.657], [9.375, 5.408, 21.536], [5.872, 2.881, 21.737], [7.623, 3.996, 22.019], [2.375, 8.134, 21.742], [4.121, 4.497, 19.691], [4.136, 3.162, 17.828], [2.374, 1.411, 23.131], [4.117, 9.926, 16.146], [0.624, 7.801, 23.553], [8.919, 2.569, 13.643], [3.184, 1.453, 12.67], [5.834, 9.864, 14.348], [1.858, 10.042, 14.988], [4.096, 5.864, 14.712], [0.247, 5.741, 15.304], [8.937, 5.759, 16.017], [2.414, 1.654, 16.531], [7.882, 0.396, 13.483], [6.153, 5.799, 14.258], [9.364, 0.462, 19.174], [7.915, 6.484, 18.981], [5.391, 1.989, 16.72], [1.632, 6.721, 12.263], [7.206, 7.993, 16.05], [4.722, 9.911, 12.202], [5.668, 5.118, 11.807], [9.384, 8.853, 17.904], [0.58, 1.395, 13.57]]}, "run_times": ["melt and quench of 2 cells with the learned potential PET-MAD, 64 runs (163 atoms): 2,571 to 5,003 s each on 4 vCPUs (AMD EPYC, Intel Xeon).", "r²SCAN relaxation, 128 runs (163 atoms): 130 to 856 s each on 16 vCPUs (AMD EPYC, Intel Xeon).", "HSE06 single point, 4 runs (163 atoms): 419 to 709 s each on 16 vCPUs (AMD EPYC, Intel Xeon)."]}